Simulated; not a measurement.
{"formula": "Bi2Te3", "space_group": "R-3m", "property": "a dopant's or impurity's charge states, levels and formation energy", "of": {"defect": "interstitial Au"}, "series": ["Guests between the atoms in Bi2Te3 (R-3m)", "Au between the atoms in different crystals"], "results": {"r²SCAN+rVV10": {"method": {"name": "r²SCAN+rVV10 supercell at one k-point, searched from several starting structures in PBEsol, corrected for its size, and set against HSE06's band edges, with the energies of the states that are stable or nearly so from a larger supercell of 95 atoms at four k-points", "program": "VASP 6.6.1 for the supercells and the alignment of the band edges, and our DFT code for the host's permittivities, gap in HSE06 and competing phases, with our own scripts for the search, the relaxations and the size correction", "known_error": "As it's run here, against 10 measured levels of interstitials (all in Si or Ge), this method was 0.08 eV off on average, or 7% of the gap (18% at worst), where guessing mid-gap is 27% off. Any that it didn't find in the gap (2) count as at its edge. That passed our mark. As it's run here, against 33 measured levels of 4d and 5d metals on a site (21 in Si or Ge), this method was 0.18 eV off on average, or 14% of the gap (35% at worst), and mostly too high, where guessing mid-gap is 26% off. Any that it didn't find in the gap (5) count as at its edge. That passed our mark. For impurities of all sorts it missed our pass mark in Ge, since it lacked over a fifth of the levels and it often mistook the change from one guest to another: 29 levels were 24% of the gap off on average, and mostly too high. The tests of the method as it's run here weren't blind: the calculation, and our rules for which values count, were refined after results on those cases had been seen, though nothing was fitted to them. Formation energies were checked only for 8 interstitial 3d metals in Si, and were 0.43 eV (16%) from measured ones on average, and mostly too low.", "formation_energies": "They are VASP's, all raised by 0.01 eV, which is our DFT code's difference from it on single points at a charge of +1, each with its own elements. That is because VASP's PAW files here are lighter."}, "values": {"host_band_gap_in_HSE06_eV": 0.84, "stable_charges": [1, -1], "further_charges_may_be_stable": true, "transition_levels": [{"charges": "+1/-1", "above_valence_band_eV": 0.81, "below_conduction_band_eV": 0.03}], "formation_energy_with_fermi_level_at_valence_band_top_eV": {"+1": 0.38, "-1": 2.01}, "formation_energy_with_fermi_level_in_mid_gap_eV": 0.8, "growth_for_these_energies": {"favours_the_defect": "most", "chemical_potentials_from_elements_at_0_K_eV": {"Au": 0.0}, "in_equilibrium_with": ["elemental Au"]}}, "bader_charges": {"method": "Bader's partition of r²SCAN+rVV10's density in our DFT code, on VASP's structures and spins, in units of e. They are usually much smaller than formal charges.", "by_the_cell's_charge": {"+1": {"guest": -0.3, "nearest_neighbours": [{"element": "Bi", "count": 1, "mean_charge": 0.77, "in_the_perfect_crystal": 0.74}, {"element": "Te", "count": 3, "mean_charge": -0.27, "in_the_perfect_crystal": -0.42}]}, "−1": {"guest": -0.43, "nearest_neighbours": [{"element": "Bi", "count": 1, "mean_charge": 0.62, "in_the_perfect_crystal": 0.75}, {"element": "Te", "count": 3, "mean_charge": -0.52, "in_the_perfect_crystal": -0.66}]}}}, "second_code": {"method": "Our DFT code repeated the stable states in r²SCAN+rVV10 as single points on VASP's structures and spins, with its own PAW files and its own energies of the elements. It then searched each for a lower electronic state, with the spin free and the atoms held. The structures, the band edges, any change in a larger supercell and any hydrogen-like estimate are taken from the first calculation, so those aren't checked.", "levels_above_valence_band": {"(+1/−1)": {"VASP_eV": 0.81, "dft_eV": 0.82, "difference_as_percent_of_the_gap": 0.7}}, "formation_energy_from_the_elements_in_mid_gap": {"VASP_eV": 0.8, "dft_eV": 0.81, "difference_as_percent": 0.8}, "search_by_charge": {"+1": "It found no state more than 0.05 eV lower.", "−1": "It found no state more than 0.05 eV lower."}}}, "HSE06": {"method": {"name": "HSE06 supercell at one k-point, with the atoms relaxed from where r²SCAN+rVV10 left them after a search in PBEsol, and corrected for its size, with r²SCAN+rVV10's changes of energy in a larger supercell of 95 atoms at four k-points", "program": "Our DFT code, after the semilocal runs in VASP 6.6.1, with our own scripts for the search, the relaxations and the size correction", "known_error": "As it's run here, against 9 measured levels of interstitials (all in Si or Ge), this method was 0.13 eV off on average, or 12% of the gap (28% at worst), where guessing mid-gap is 26% off. Any that it didn't find in the gap (2) count as at its edge. That missed our pass mark, since it lacked over a fifth of the levels. It gave no value for 1 more. As it's run here, against 33 measured levels of 4d and 5d metals on a site (21 in Si or Ge), this method was 0.12 eV off on average, or 10% of the gap (32% at worst), and mostly too high, where guessing mid-gap is 26% off. Any that it didn't find in the gap (6) count as at its edge. That passed our mark. For impurities of all sorts it missed our pass mark in Ge, since it lacked over a fifth of the levels and it often mistook the change from one guest to another: 30 levels were 24% of the gap off on average, and mostly too high. The tests of the method as it's run here weren't blind: the calculation, and our rules for which values count, were refined after results on those cases had been seen, though nothing was fitted to them."}, "values": {"host_band_gap_eV": 0.86, "stable_charges": [3, 1, -1], "further_charges_may_be_stable": true, "transition_levels": [{"charges": "+3/+1", "above_valence_band_eV": 0.01, "below_conduction_band_eV": 0.86}, {"charges": "+1/-1", "above_valence_band_eV": 0.82, "below_conduction_band_eV": 0.05}]}}, "DD-RSH-CAM": {"method": {"name": "DD-RSH-CAM supercell at one k-point, with the atoms relaxed from where r²SCAN+rVV10 left them after a search in PBEsol, and corrected for its size, with r²SCAN+rVV10's changes of energy in a larger supercell of 95 atoms at four k-points", "program": "Our DFT code, after the semilocal runs in VASP 6.6.1, with our own scripts for the search, the relaxations and the size correction", "known_error": "As it's run here, against 9 measured levels of interstitials (all in Si or Ge), this method was 0.23 eV off on average, or 20% of the gap (54% at worst), and mostly too high, where guessing mid-gap is 26% off. Any that it didn't find in the gap (2) count as at its edge. That missed our pass mark, since it lacked over a fifth of the levels. It gave no value for 1 more. As it's run here, against 31 measured levels of 4d and 5d metals on a site (21 in Si or Ge), this method was 0.17 eV off on average, or 13% of the gap (32% at worst), and mostly too high, where guessing mid-gap is 25% off. Any that it didn't find in the gap (6) count as at its edge. That passed our mark. It gave no value for 2 more. For impurities of all sorts it missed our pass mark in Ge, since it lacked over a fifth of the levels and it often mistook the change from one guest to another: 30 levels were 23% of the gap off on average, and mostly too high. The tests of the method as it's run here weren't blind: the calculation, and our rules for which values count, were refined after results on those cases had been seen, though nothing was fitted to them."}, "values": {"host_band_gap_eV": 0.7, "stable_charges": [1, -1], "further_charges_may_be_stable": true, "transition_levels": [{"charges": "+1/-1", "above_valence_band_eV": 0.67, "below_conduction_band_eV": 0.03}]}}}, "agreement": "The functionals r²SCAN+rVV10, HSE06 and DD-RSH-CAM agree that this defect can turn positive (a donor level) or negative (an acceptor level), but not on its charges: in r²SCAN+rVV10 and DD-RSH-CAM it is stable at a charge of +1 and −1; in HSE06 at +3, +1 and −1. A level counts here however deep it is, and needn't dope the crystal. Further charges may be stable in each. The one level that can be compared is (+1/−1): r²SCAN+rVV10, HSE06 and DD-RSH-CAM put it 96%, 95% and 96% of the way up their gaps, and differ by 1% of the gap. These results aren't independent: the hybrids start from r²SCAN+rVV10's structures and spins, or from each other's, and try no other charge, and r²SCAN+rVV10 takes HSE06's band edges.", "formation_energy_from_the_elements_in_mid_gap": {"about": "The guest comes from its element at 0 K, and any atom that it replaces returns to its own, so no compound limits their chemical potentials. The Fermi level is in the middle of HSE06's gap, and each method has its own lowest charge there. The elements have r²SCAN's structures and magnetic orders in each method, but for weak moments and moves worth under 0.05 eV, and any change that r²SCAN found in a larger supercell is added in each. Unless it's noted otherwise, the r²SCAN and rev-vdW-DF2 values are VASP's, shifted by our DFT code's difference from it on single points in r²SCAN. The HSE06 value comes from the same code and supercells as its levels, with no dispersion forces. The rev-vdW-DF2 value comes from single points in VASP on r²SCAN's structures and spins, at each charge within 0.5 eV of the lowest in r²SCAN. HSE06's and rev-vdW-DF2's formation energies haven't been checked against measurements.", "r²SCAN+rVV10": {"program": "VASP, shifted towards our DFT code", "charge": 1, "energy_eV": 0.81}, "HSE06": {"program": "our DFT code", "charge": 1, "energy_eV": 0.68, "by_charge_with_fermi_level_at_valence_band_top_eV": {"+3": 0.23, "+1": 0.24, "−1": 1.88}}, "rev-vdW-DF2": {"program": "VASP, shifted towards our DFT code", "charge": 1, "energy_eV": 0.83}, "agreement": {"on_the_sign": "they agree", "spread_eV": 0.15, "spread_as_percent_of_the_mean_size": 19}}, "explaining_quantities": {"about": "These are for the first supercell, and the charges that came out stable, except those whose energy is only an estimate. Each functional relaxes from the last one's structure, and stops once it's predicted to gain under 8 meV more (16 in r²SCAN, after its first step), so distances may be a few hundredths of an Å off its own minimum, or still the last one's. One k-point can split bonds that should be equal, by as much as 6% for a soft centre in a narrow gap, and so a splitting of that size doesn't show a real distortion. A guest's move off its site may be false too. Orbitals are Kohn–Sham ones at the supercell's one k-point, which misses the band edges, and count from that functional's own valence-band top with no correction for the cell's charge, so they aren't transition levels. The nearest atoms needn't all be bonded.", "host_band_edges_on_r²SCAN+rVV10's_structure_with_the_mean_potentials_aligned": {"r²SCAN+rVV10": {"valence_band_top_eV": 0.0, "conduction_band_bottom_eV": 0.66}, "HSE06": {"valence_band_top_eV": -0.18, "conduction_band_bottom_eV": 0.66}}, "host_static_permittivity_in_r²SCAN_principal_values": [23.5, 102.9, 102.9], "r²SCAN+rVV10": {"moments_and_shares": "within VASP's atomic spheres", "by_charge": {"+1": {"nearest_atoms_Å": {"Te": [2.61, 2.62, 2.87], "Bi": [2.78]}, "largest_move_of_a_host_atom_Å": 0.47, "the_cell's_moment_μB": 0, "highest_filled_orbital": {"eV": -0.26, "percent_on_the_guest": 4}, "lowest_empty_orbital": {"eV": 1.08, "percent_on_the_guest": 1}}, "-1": {"nearest_atoms_Å": {"Bi": [2.68], "Te": [2.75, 2.75, 2.94]}, "largest_move_of_a_host_atom_Å": 1.73, "the_cell's_moment_μB": 0, "highest_filled_orbital": {"eV": 0.09, "percent_on_the_guest": 17}, "lowest_empty_orbital": {"eV": 1.16, "percent_on_the_guest": 1}}}}, "HSE06": {"moments_and_shares": "Hirshfeld's and Voronoi's, in our DFT code", "by_charge": {"+3": {"nearest_atoms_Å": {"Te": [2.59, 2.67, 2.73], "Bi": [3.01]}, "largest_move_of_a_host_atom_Å": 0.81, "the_cell's_moment_μB": 0, "highest_filled_orbital": {"eV": -0.32, "percent_on_the_guest": 2}, "lowest_empty_orbital": {"eV": 0.7, "percent_on_the_guest": 4}}, "+1": {"nearest_atoms_Å": {"Te": [2.61, 2.61, 2.88], "Bi": [2.8]}, "largest_move_of_a_host_atom_Å": 0.47, "the_cell's_moment_μB": 0, "highest_filled_orbital": {"eV": -0.25, "percent_on_the_guest": 2}, "lowest_empty_orbital": {"eV": 1.39, "percent_on_the_guest": 1}}, "-1": {"nearest_atoms_Å": {"Bi": [2.69], "Te": [2.76, 2.76, 2.94]}, "largest_move_of_a_host_atom_Å": 1.75, "the_cell's_moment_μB": 0, "highest_filled_orbital": {"eV": 0.13, "percent_on_the_guest": 14}, "lowest_empty_orbital": {"eV": 1.44, "percent_on_the_guest": 1}}}}, "DD-RSH-CAM": {"moments_and_shares": "Hirshfeld's and Voronoi's, in our DFT code", "by_charge": {"+1": {"nearest_atoms_Å": {"Te": [2.62, 2.63, 2.88], "Bi": [2.8]}, "largest_move_of_a_host_atom_Å": 0.47, "the_cell's_moment_μB": 0, "highest_filled_orbital": {"eV": -0.29, "percent_on_the_guest": 2}, "lowest_empty_orbital": {"eV": 1.2, "percent_on_the_guest": 1}}, "-1": {"nearest_atoms_Å": {"Bi": [2.71], "Te": [2.77, 2.78, 2.95]}, "largest_move_of_a_host_atom_Å": 1.77, "the_cell's_moment_μB": 0, "highest_filled_orbital": {"eV": 0.08, "percent_on_the_guest": 13}, "lowest_empty_orbital": {"eV": 1.26, "percent_on_the_guest": 1}}}}}, "structure": {"host": {"relaxed_in": "r²SCAN+rVV10", "relaxed_by": "our DFT code", "cell": {"a": 4.395, "c": 31.38}, "sites": [["Bi", "6c", 0, 0, 0.3984], ["Te", "3a", 0, 0, 0], ["Te", "6c", 0, 0, 0.2137]], "starting_structure": "a measured one from the Crystallography Open Database"}, "defect_in_r²SCAN+rVV10": {"supercell_vectors_Å": [[-10.987, 3.806, 0.0], [-2.197, 6.344, -10.46], [-2.197, -8.881, -10.46]], "the_16_nearest_atoms_from_the_guest_by_charge_Å": {"+1": [["Te", 1.44, 2.17, 0.15], ["Te", -1.19, -2.32, 0.18], ["Bi", -1.29, 0.67, 2.36], ["Te", 1.08, -0.7, -2.57], ["Te", 3.28, -1.91, 0.3], ["Te", -3.32, 1.89, 0.38], ["Bi", 3.31, 0.6, 2.04], ["Bi", 1.05, -3.28, 2.04], ["Te", -1.13, 3.1, -2.52], ["Te", -3.34, -0.73, -2.49], ["Te", 1.09, -0.73, 4.09], ["Bi", -1.14, 0.62, -4.27], ["Bi", 1.08, 4.53, 2.13], ["Bi", -3.42, -3.26, 2.14], ["Te", 3.33, 3.13, -2.6], ["Te", -1.07, 3.15, 4.09]], "-1": [["Bi", 0.0, 0.23, -2.67], ["Te", 2.24, -1.1, 1.14], ["Te", -2.31, -1.02, 1.09], ["Te", 0.02, 2.75, 1.05], ["Bi", -0.06, -2.29, 3.14], ["Te", -0.07, -2.78, -2.93], ["Bi", 2.18, 1.43, 3.12], ["Bi", -2.22, 1.49, 3.15], ["Te", 2.55, 1.83, -2.77], ["Te", -2.58, 1.81, -2.84], ["Bi", 2.12, -3.56, -0.96], ["Bi", -2.24, -3.57, -0.94], ["Bi", 4.37, 0.3, -0.9], ["Bi", -4.47, 0.31, -0.96], ["Bi", -2.21, 4.08, -0.89], ["Bi", 2.21, 4.12, -0.88]]}}}, "notes": {"on all the methods": ["Charges from +3 to −1 were calculated, in a supercell of 50 atoms whose images lie 11.6 Å apart. There, at one mean-value k-point, away from Γ, VASP relaxed 106 defect structures with PBEsol, and then, with r²SCAN+rVV10, the best at each charge that the defect held. A relaxation stops, often at its first step in the second functional, once it is predicted to gain under 4 meV more in the first or 8 meV in the second (16 after its first step), and that gain is counted. One that runs out of steps may have up to 50 meV left. The size correction (after Kumagai and Oba) uses a static permittivity of 23 to 103 by axis. Of the structures in PBEsol, 72 began from random places, at charges of +3, +1, 0 and −1, and six of these came to no usable end. An earlier best structure at each such charge was also relaxed further in PBEsol, towards a tolerance of 0.2 meV. Where PBEsol left other forms near the best there, the lowest few were relaxed in r²SCAN+rVV10 too. Last, one in PBEsol began from the best structure of a nearby charge. That stage, with its finds carried to nearby charges, lowered the first supercell's own state by 0.23 eV at +3, 0.13 eV at +1, 0.12 eV at 0 and 0.59 eV at −1.", "The level (+1/−1) lies so near the conduction-band bottom that the charge −1 may not be stable.", "Only its likeliest places and some random ones were calculated, so a lower one may have been missed.", "A guest that takes a host atom's site, and leaves that atom between the others, can count as this defect too, but the search often misses such forms. The values aren't compared with those of the two as separate defects, which may cost less.", "Only the nearest neighbours are listed, so longer bonds may be left out.", "Every value leaves out spin–orbit coupling, which in r²SCAN+rVV10 narrows the host's gap by 0.60 eV (88%). It is strong in the 5d shell of Au, so any level or spin that involves that shell is less sure.", "The host was relaxed with its symmetry kept. On a coarser k-mesh that both codes took, VASP's gap with the supercell's PAW files differs from our DFT code's in HSE06 by −0.060 eV (−7.1%), and in DD-RSH-CAM by −0.023 eV (−3.4%). The conduction-band bottom is set by our DFT code's gap, so depths below it from VASP's cells would change by as much against VASP's own.", "DD-RSH-CAM's share of exact exchange comes from the electronic permittivity in r²SCAN, and wasn't made self-consistent. Fitted to the screening in the random-phase approximation on r²SCAN's bands, its inverse range is 1.16 Å⁻¹.", "Spin–orbit coupling closes the host's gap in r²SCAN, or nearly does, and may invert its bands, so that gap's change may understate how far the edges move.", "The search can still miss a lower structure. In 91 settled defects of a random sample, twelve further random starting structures at each charge that they held lowered the least energy at some Fermi level by over 0.1 eV in 11, in r²SCAN's first supercell. The median of those falls was 0.4 eV (17% of the gap), and the largest 1.9 eV. Counting unstable charges too, 27 of 424 states fell by over 0.1 eV. This record's search had one more round than was tested there, and how often that still misses a structure wasn't measured.", "At a charge of +3, +1 and 0, the search's last stage replaced its earlier state, for a gain of under 0.5 eV. That earlier state could still be the lower in a larger supercell or a hybrid.", "To scale any error here, 0.1 eV is 12% of this crystal's gap in HSE06. The tests and other runs of ours that the methods' notes cite mostly used earlier builds of the programs."], "on r²SCAN+rVV10": ["Aligned by the mean electrostatic potential, HSE06's valence-band top lies 0.18 eV below r²SCAN+rVV10's, and its conduction-band bottom level with r²SCAN+rVV10's, whose gap is 0.66 eV with the supercell's settings. Unless it is said below, a deep level stays put while those edges move, so its depth changes by that edge's shift.", "With r²SCAN+rVV10, VASP also relaxed the states that are stable or nearly so in a larger supercell, of 95 atoms whose images lie 15.2 Å apart, and corrected them likewise. That changed their energies by +0.12 eV at +1, −0.02 eV at 0 and −0.07 eV at −1. In that cell they and the perfect crystal were last relaxed with four k-points in place of one, which by itself changed their energies by up to 0.13 eV, except that a state with a trapped or a widely spread carrier kept one, and takes that change from a state without it. The results include those changes, while the structures are the first cell's. Any other charge takes the change of the nearest one that was repeated. Counting from the valence-band top, the first cell alone gave (+1/0) shallow, under 0.01 eV from the conduction-band bottom by a hydrogen-like model. A still larger cell might move the formation energy by up to as much again, either way.", "The level (+1/−1) takes more than one electron at once, but there the charge 0 lies 0.03 eV higher by a hydrogen-like estimate, so near that a negative U isn't shown.", "At a charge of +1, it has 3 Te at 2.61 to 2.87 Å and 1 Bi at 2.78 Å. At a charge of −1, it has 1 Bi at 2.68 Å and 3 Te at 2.75 to 2.94 Å, and one Bi atom has moved 1.7 Å away from it.", "At a charge of +3 it or the atoms near it can rearrange, but the best such structure that was found misses being stable by 0.47 eV where it comes nearest: it has 3 Te at 2.58 to 2.72 Å and 1 Bi at 2.99 Å, and one Te atom has moved 0.8 Å away from it, and two Te have formed a bond of 2.82 Å.", "Where Au has a partly filled d or f shell, its levels are less sure, since r²SCAN misplaces such a shell.", "These numbers aren't settled, and are only for information. With the Fermi level at the valence-band top, the formation energy came out at 0.85 eV at a charge of +3.", "The chemical potentials rest on energies at 0 K in r²SCAN+rVV10, by our DFT code, of the elements, the host and any competing phases, each relaxed within its symmetry and searched for lower magnetic states in small cells. Those phases were picked from lists of known and predicted crystals by earlier calculations and learned potentials' estimates, so one may have been missed. Unmeasured cells that seem to be only the host with a little of the guest weren't counted."], "on HSE06": ["Our DFT code then relaxed the perfect cell and four of the defect's structures in HSE06, on the same lattice but without dispersion forces. The perfect cell's atoms moved by up to 0.03 Å, which gained 0.03 eV, and the defect's structures were given the same moves beforehand. The valence-band top and the gap of 0.86 eV are HSE06's by our DFT code for the crystal's own cell, whose atoms were relaxed likewise, but on a k-mesh and with its symmetry kept. That widened the gap by 0.02 eV.", "At each structure's end our DFT code searched for a lower electronic state, with the net spin free. The atoms were held in that search, so it can miss a state that is lower only once they have moved. For the states that count it found none more than 0.03 eV lower.", "With r²SCAN+rVV10, VASP also relaxed the states that are stable or nearly so in a larger supercell, of 95 atoms whose images lie 15.2 Å apart, and corrected them likewise. That changed their energies by +0.12 eV at +1, −0.02 eV at 0 and −0.07 eV at −1. In that cell they and the perfect crystal were last relaxed with four k-points in place of one, which by itself changed their energies by up to 0.13 eV, except that a state with a trapped or a widely spread carrier kept one, and takes that change from a state without it. HSE06 wasn't run in that cell, and its energies at those charges are given the same changes. Any other charge takes the change of the nearest one that was repeated.", "As the Fermi level rises through the gap, the defect's charge goes from +3 to +1, then −1. (+3/+1) lies 0.01 eV above the valence-band top and 0.86 eV below the conduction-band bottom. It takes more than one electron at once, and there the charge +2 lies at most 0.01 eV higher (which is what a free hole adds to the charge of +1), so the size of any negative U isn't known. (+1/−1) lies 0.82 eV above the valence-band top and 0.05 eV below the conduction-band bottom. It takes more than one electron at once, but there the charge 0 lies 0.05 eV higher by a hydrogen-like estimate, so near that a negative U isn't shown.", "Counting from the valence-band top, the study from r²SCAN+rVV10's energies, in HSE06's gap of 0.84 eV on r²SCAN's structure, has (+1/−1) at 0.81 eV.", "At a charge of +3, it has 3 Te at 2.59 to 2.73 Å and 1 Bi at 3.01 Å, and one Te atom has moved 0.8 Å away from it, and two Te have formed a bond of 2.79 Å. At a charge of +1, it has 3 Te at 2.61 to 2.88 Å and 1 Bi at 2.80 Å. At a charge of −1, it has 1 Bi at 2.69 Å and 3 Te at 2.76 to 2.94 Å, and one Bi atom has moved 1.7 Å away from it.", "The defect's own relaxation in HSE06 gained 0.04 eV at +3, 0.01 eV at +1, 0.01 eV at 0 and 0.02 eV at −1.", "Where Au has a partly filled d or f shell, its levels are less sure, since its starting structures and spins come from semilocal functionals, and a hybrid too can misplace such a shell. That near the valence-band top, and at so high a charge, (+3/+1) may not lie in the gap at all, given the error of the correction for the cell's size."], "on DD-RSH-CAM": ["Our DFT code then relaxed the perfect cell and four of the defect's structures in DD-RSH-CAM, on the same lattice but without dispersion forces. The perfect cell's atoms hardly moved. The valence-band top and the gap of 0.70 eV are DD-RSH-CAM's by our DFT code for the crystal's own cell, whose atoms were relaxed likewise, but on a k-mesh and with its symmetry kept. That hardly changed the gap. DD-RSH-CAM's share of exact exchange falls from 100% at short range to 4% at long range, which is the inverse of the crystal's electronic permittivity, and is half way between at 0.4 Å.", "At each structure's end our DFT code searched for a lower electronic state, with the net spin free. The atoms were held in that search, so it can miss a state that is lower only once they have moved. For the states that count it found none more than 0.03 eV lower.", "With r²SCAN+rVV10, VASP also relaxed the states that are stable or nearly so in a larger supercell, of 95 atoms whose images lie 15.2 Å apart, and corrected them likewise. That changed their energies by +0.12 eV at +1, −0.02 eV at 0 and −0.07 eV at −1. In that cell they and the perfect crystal were last relaxed with four k-points in place of one, which by itself changed their energies by up to 0.13 eV, except that a state with a trapped or a widely spread carrier kept one, and takes that change from a state without it. DD-RSH-CAM wasn't run in that cell, and its energies at those charges are given the same changes. Any other charge takes the change of the nearest one that was repeated.", "As the Fermi level rises through the gap, the defect's charge goes from +1 to −1. (+1/−1) lies 0.67 eV above the valence-band top and 0.03 eV below the conduction-band bottom. It takes more than one electron at once, but there the charge 0 lies 0.03 eV higher by a hydrogen-like estimate, so near that a negative U isn't shown.", "Counting from the valence-band top, the study from r²SCAN+rVV10's energies, in HSE06's gap of 0.8 eV, has (+1/−1) at 0.81 eV. That puts (+1/−1) 0.03 eV below HSE06's conduction-band bottom.", "At a charge of +1, it has 3 Te at 2.62 to 2.88 Å and 1 Bi at 2.80 Å. At a charge of −1, it has 1 Bi at 2.71 Å and 3 Te at 2.77 to 2.95 Å, and one Bi atom has moved 1.8 Å away from it.", "At a charge of +3 it can rearrange, but the best such structure that was found misses being stable by 0.25 eV where it comes nearest: it has 3 Te at 2.60 to 2.74 Å and 1 Bi at 3.01 Å, and one Te atom has moved 0.8 Å away from it, and two Te have formed a bond of 2.81 Å.", "The defect's own relaxation in DD-RSH-CAM gained 0.02 eV at +3, 0.01 eV at +1, 0.01 eV at 0 and 0.02 eV at −1.", "Where Au has a partly filled d or f shell, its levels are less sure, since its starting structures and spins come from semilocal functionals, and a hybrid too can misplace such a shell."]}, "run_times": ["HSE06 single point, with a search for lower states, in our DFT code (50 atoms): 452 s on 8 vCPUs (Intel Xeon).", "HSE06 relaxation, with a search for lower states, in our DFT code, 5 runs (50 to 51 atoms): 393 to 785 s each on 8 vCPUs (AMD EPYC, Intel Xeon).", "HSE06 band edges of the host in our DFT code, 2 runs (5 atoms): 8 to 10 s each on 16 vCPUs (AMD EPYC).", "HSE06 relaxation of the host's own cell in our DFT code (5 atoms): 56 s on 8 vCPUs (Intel Xeon).", "DD-RSH-CAM single point, with a search for lower states, in our DFT code (50 atoms): 494 s on 8 vCPUs (AMD EPYC).", "DD-RSH-CAM relaxation, with a search for lower states, in our DFT code, 5 runs (50 to 51 atoms): 234 to 1,256 s each on 8 vCPUs (AMD EPYC, Intel Xeon).", "DD-RSH-CAM band edges of the host in our DFT code (5 atoms): 10 s on 16 vCPUs (AMD EPYC).", "DD-RSH-CAM relaxation of the host's own cell in our DFT code (5 atoms): 15 s on 8 vCPUs (AMD EPYC).", "HSE06 single point of a reference in our DFT code (1 atoms): 9 s on 8 vCPUs (AMD EPYC).", "r²SCAN+rVV10 single point, with a search for lower states, in our DFT code, 3 runs (50 to 51 atoms): 123 to 195 s each on 8 vCPUs (Intel Xeon).", "r²SCAN+rVV10 single point of a reference in our DFT code (1 atoms): 5 s on 8 vCPUs (AMD EPYC)."]}